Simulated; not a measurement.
{"formula": "C7H7Ag2BrO8S", "space_group": "P-1", "property": "Bader charges", "method": {"name": "r²SCAN+rVV10, with Bader's analysis of the density", "program": "our DFT code", "known_error": "In our tests on over 100 crystals, our DFT code's and VASP's mean charges of an element differed by 0.01 e in the median, and by about 0.3 e at most, in perchlorates, where our DFT code's match a calculation with all the electrons."}, "notes": ["Sites are numbered by element in the order of the structure's list, and are given only where an element's atoms differ by 0.05 e or more.", "A Bader charge is not an oxidation state: in a salt it's usually smaller, and in an alloy it also counts how the atoms share the space.", "Our own script averages the atoms' charges, and gives any maximum of the density on a bond between two like atoms of a non-metal or metalloid to those atoms.", "The remaining notes are on the crystal's structure and ground state.", "r²SCAN+rVV10 puts Cu's and Ag's filled d levels too high, so such a compound's gap is typically 0.8 to 1.5 eV too narrow, and can close."], "values": {"mean_charges_e": {"Ag": 0.7, "H": 0.49, "C": 0.3, "O": -1.29, "S": 3.42, "Br": -0.04}, "charges_of_unlike_sites_e": {"Ag1": 0.67, "Ag2": 0.73, "H1": 0.12, "H2": 0.64, "H3": 0.63, "H4": 0.62, "H5": 0.65, "H6": 0.64, "H7": 0.1, "C1": 0.03, "C2": -0.18, "C3": -0.1, "C4": 1.68, "C5": 0.64, "C6": 0.01, "C7": 0.01, "O1": -1.4, "O2": -1.41, "O3": -1.23, "O4": -1.22, "O5": -1.23, "O6": -1.37, "O7": -1.22, "O8": -1.21}, "mean_basin_volumes_Å3": {"Ag": 21.3, "H": 2.9, "C": 9.0, "O": 15.6, "S": 5.0, "Br": 34.4}}, "structure": {"cell": {"a": 6.47, "b": 9.288, "c": 10.101, "alpha": 82.81, "beta": 74.65, "gamma": 87.8}, "sites": [["Ag", "2i", 0.0335, 0.356, 0.4677], ["Ag", "2i", 0.347, -0.0248, 0.8579], ["H", "2i", 0.0599, 0.5998, 0.0991], ["H", "2i", 0.1849, 0.0574, 0.3782], ["H", "2i", 0.1871, 0.0775, 0.5268], ["H", "2i", 0.2807, 0.8034, 0.6563], ["H", "2i", 0.399, 0.2468, 0.6383], ["H", "2i", 0.4949, 0.8893, 0.611], ["H", "2i", 0.4705, 0.6775, 0.7665], ["C", "2i", 0.1883, 0.5825, 0.1499], ["C", "2i", 0.2536, 0.6962, 0.2054], ["C", "2i", 0.2887, 0.4483, 0.1608], ["C", "2i", 0.3104, 0.4839, 0.6437], ["C", "2i", 0.4207, 0.6789, 0.2711], ["C", "2i", 0.4519, 0.4273, 0.2262], ["C", "2i", 0.4812, 0.459, 0.7172], ["O", "2i", 0.0416, 0.1507, 0.8768], ["O", "2i", 0.0661, 0.9188, 0.3208], ["O", "2i", 0.2294, 0.6088, 0.6312], ["O", "2i", 0.2572, 0.3744, 0.5956], ["O", "2i", 0.235, 0.1235, 0.4317], ["O", "2i", 0.3073, 0.9601, 0.091], ["O", "2i", 0.3395, 0.8988, 0.6542], ["O", "2i", 0.5175, 0.2074, 0.6803], ["S", "2i", 0.134, 0.8689, 0.1841], ["Br", "2i", 0.2013, 0.2926, 0.0845]], "relaxed_in": "r²SCAN+rVV10", "starting_structure": "a measured one from the Crystallography Open Database"}, "ground_state": {"method": "r²SCAN+rVV10", "program": "our DFT code", "energy_above_hull_meV_per_atom": 210, "magnetic_order": "none"}, "notes_on_the_results": {"notes": ["The remaining notes are on the crystal's structure and ground state.", "Its volume ends 5% smaller than in the measured structure from which it began. The calculation leaves out thermal and zero-point expansion."]}, "run_times": {"this_property": ["Our DFT code, r²SCAN+rVV10 single point with Bader charges (52 atoms, 72 k-points): 47 s on 16 vCPUs (AMD EPYC)."]}}